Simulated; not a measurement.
{"formula": "Hf3GeO8", "space_group": "I-42m", "property": "phonon spectrum", "method": {"name": "harmonic phonons by finite displacements in r²SCAN", "program": "The DFT code for the forces and phonopy 4.13 for the interpolation, with our own scripts for the force constants and sums", "known_error": "In our tests of r²SCAN on insulators without moments, the highest optical frequency at Γ, without any longitudinal shift, was typically 1.3% from the measured one (91 crystals) and the entropy at 298 K 1.2% (62), with nine in ten within about 6 and 4%, but one soft polar mode was 30% too low."}, "notes": ["The force constants are from frozen waves at 10 distinct wavevectors, on a superlattice that is at least 14 Å across.", "The LO–TO splitting is from Born charges and ε∞ found by perturbation theory with r²SCAN.", "The optical frequencies at Γ are without the shift of the longitudinal modes.", "The sums over the modes are given whether or not the crystal survives to each temperature, and leave out anharmonicity and thermal expansion.", "An instability between the calculated wavevectors could be missed, as could a weak one to a uniform strain.", "The Debye temperature is that of a Debye spectrum with the same mean frequency, and can lie far from the usual one, which rests on the sound waves.", "The dispersion's lines are in the reciprocal axes of the conventional cell, and run from Γ up to the wave that doubles the primitive cell. At ζ = 0 the longitudinal modes have their shift for that direction.", "Wavevectors q are in the reciprocal axes of the conventional cell.", "The values leave out spin–orbit coupling.", "The remaining notes are on the crystal's structure and ground state.", "The gap in r²SCAN is typically 20 to 30% too narrow, by our tests."], "structure": {"cell": {"a": 4.984, "c": 10.442}, "sites": [["Hf", "2a", 0, 0, 0], ["Hf", "4d", 0, 0.5, 0.25], ["Ge", "2b", 0, 0, 0.5], ["O", "8i", 0.1966, 0.1966, 0.1599], ["O", "8i", 0.2148, 0.2148, 0.4113]], "relaxed_in": "r²SCAN", "starting_structure": "a calculated one from the Materials Project"}, "values": {"has_imaginary_modes": false, "highest_frequency_cm-1": 805, "optical_frequencies_at_gamma_cm-1": [89, 110, 110, 174, 178, 191, 191, 201, 201, 234, 234, 237, 268, 343, 349, 370, 383, 383, 425, 425, 482, 508, 508, 568, 568, 571, 615, 670, 724, 732, 760, 760, 772], "highest_longitudinal_frequency_at_gamma_cm-1": 795, "frequencies_at_zone_boundary_cm-1": {"q = (0, 0, 1)": [27, 27, 55, 100, 100, 162, 163, 163, 171, 196, 198, 198, 223, 223, 259, 303, 334, 339, 339, 378, 439, 439, 472, 490, 519, 519, 575, 575, 601, 646, 674, 732, 750, 762, 762, 781], "q = (1/2, 1/2, 0)": [78, 87, 100, 124, 128, 129, 152, 172, 211, 220, 227, 236, 237, 251, 267, 280, 348, 353, 370, 386, 425, 437, 461, 504, 528, 549, 567, 581, 589, 593, 645, 649, 764, 771, 784, 792], "q = (1/2, 0, 1/2)": [80, 85, 109, 113, 143, 150, 164, 171, 198, 204, 210, 214, 237, 261, 273, 275, 313, 340, 344, 370, 405, 453, 458, 489, 535, 536, 550, 579, 600, 610, 669, 707, 753, 766, 782, 805]}, "dispersion_cm-1": {"(ζ, 0, 0)": {"ζ = 0": [0, 0, 0, 89, 110, 125, 174, 177, 191, 196, 201, 232, 234, 237, 268, 275, 343, 349, 370, 383, 397, 425, 455, 482, 508, 511, 568, 571, 615, 670, 724, 727, 732, 760, 772, 795], "ζ = 1/2": [66, 83, 103, 118, 137, 162, 164, 176, 193, 207, 209, 214, 230, 257, 269, 281, 301, 335, 346, 368, 446, 449, 457, 479, 527, 532, 555, 579, 601, 612, 662, 715, 743, 776, 780, 804], "ζ = 1": [27, 27, 55, 100, 100, 162, 163, 163, 171, 196, 198, 198, 223, 223, 259, 303, 334, 339, 339, 378, 439, 439, 472, 490, 519, 519, 575, 575, 601, 646, 674, 732, 750, 762, 762, 781]}, "(ζ, ζ, 0)": {"ζ = 0": [0, 0, 0, 89, 110, 125, 174, 177, 191, 196, 201, 232, 234, 237, 268, 275, 343, 349, 370, 383, 397, 425, 455, 482, 508, 511, 568, 571, 615, 670, 724, 727, 732, 760, 772, 795], "ζ = 1/4": [60, 65, 88, 125, 128, 149, 154, 166, 202, 212, 219, 234, 235, 246, 250, 302, 324, 343, 348, 381, 425, 432, 457, 489, 518, 530, 563, 575, 608, 624, 685, 690, 747, 775, 778, 800], "ζ = 1/2": [78, 87, 100, 124, 128, 129, 152, 172, 211, 220, 227, 236, 237, 251, 267, 280, 348, 353, 370, 386, 425, 437, 461, 504, 528, 549, 567, 581, 589, 593, 645, 649, 764, 771, 784, 792]}, "(0, 0, ζ)": {"ζ = 0": [0, 0, 0, 89, 110, 110, 177, 177, 191, 191, 201, 201, 234, 234, 239, 343, 348, 349, 370, 383, 383, 425, 425, 508, 508, 555, 568, 568, 615, 670, 681, 724, 747, 760, 760, 772], "ζ = 1/2": [19, 19, 70, 95, 105, 105, 176, 178, 178, 200, 200, 214, 225, 231, 231, 333, 339, 355, 355, 372, 397, 435, 435, 515, 515, 538, 572, 572, 608, 658, 677, 728, 749, 761, 761, 776], "ζ = 1": [27, 27, 55, 100, 100, 162, 163, 163, 171, 196, 198, 198, 223, 223, 259, 303, 334, 339, 339, 378, 439, 439, 472, 490, 519, 519, 575, 575, 601, 646, 674, 732, 750, 762, 762, 781]}}, "density_of_states": {"bin_width_cm-1": 50, "percent_of_modes": [1, 7, 9, 7, 14, 6, 7, 5, 6, 5, 6, 8, 4, 4, 2, 10, 1]}, "mean_frequency_cm-1": 386, "mean_frequency_by_element_cm-1": {"Hf": 159, "Ge": 297, "O": 483}, "debye_temperature_of_the_mean_frequency_K": 741, "widest_gap_cm-1": 7, "branch_groups": [{"branches": 23, "range_cm-1": [0, 472], "kinetic_energy_percent": {"O": 51, "Hf": 38, "Ge": 11}}, {"branches": 13, "range_cm-1": [479, 805], "kinetic_energy_percent": {"O": 95}}], "zero_point_energy_meV_per_atom": 71.9, "vibrational_free_energy_meV_per_atom": {"50 K": 72, "100 K": 70, "200 K": 61, "298 K": 46, "600 K": -37, "1000 K": -202}, "vibrational_entropy_J_per_K_mol_atoms": {"50 K": 1.3, "100 K": 4.7, "200 K": 12.1, "298 K": 18.6, "600 K": 33.2, "1000 K": 45.2}, "isochoric_heat_capacity_J_per_K_mol_atoms": {"50 K": 2.8, "100 K": 7.4, "200 K": 14.3, "298 K": 18.3, "600 K": 22.8, "1000 K": 24.1}, "isochoric_specific_heat_at_298_K_J_per_g_K": 0.299, "mean_on_site_force_constant_N_per_m": {"Hf": 367, "Ge": 524, "O": 255}, "rms_displacement_along_one_axis_at_298_K_Å": {"Hf": 0.062, "Ge": 0.06, "O": 0.078}, "rms_displacement_along_one_axis_at_0_K_Å": {"Hf": 0.028, "Ge": 0.033, "O": 0.053}, "rms_displacement_by_axis_at_298_K_Å": {"Hf": {"c": 0.064, "perpendicular to c": 0.061}, "Ge": {"c": 0.063, "perpendicular to c": 0.058}, "O": {"c": 0.075, "perpendicular to c": 0.079}}}, "ground_state": {"method": "r²SCAN", "program": "dft", "energy_above_hull_meV_per_atom": 12, "magnetic_order": "none"}, "notes_on_the_results": {"notes": ["The zone's boundary is listed only where a wave doubles the cell. The softest mode there has 73% of its kinetic energy on Hf and 17% on O, and moves the atoms mostly perpendicular to c. O moves furthest."]}, "run_times": {"this_property": ["r²SCAN single point, 15 runs (12 atoms, 128 k-points): 13 to 34 s each on 4 vCPUs, summing to 5.4 min.", "r²SCAN single point, 101 runs: from 12 s (24 atoms, 64 k-points) to 78 s (48 atoms, 32 k-points) on 16 vCPUs (AMD EPYC), summing to 61 min.", "r²SCAN DFPT permittivity and Born charges with their ground state (12 atoms, 75 k-points, further k-points of its own for the field's response): 17 s on 4 vCPUs (Intel Xeon 6975P-C).", "phonopy, phonon spectrum and thermal properties from given force constants (12 atoms): 11 s on 4 vCPUs (Intel Xeon).", "phonopy, phonon density of states from given force constants (12 atoms): 6 s on 4 vCPUs (Intel Xeon).", "phonopy, phonon dispersion from given force constants (12 atoms): 2 s on 4 vCPUs (Intel Xeon).", "Together these used 17 vCPU-hours."]}}